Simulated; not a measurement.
{"material": "amorphous SiO₂/largely crystalline HfO₂ with an oxide layer of 75% Sn and 25% Ce", "family": "dipole layers between amorphous silica and largely crystalline hafnia", "design": {"dopant": "Sn", "codopant": "Ce", "share": 25}, "added_cations_1e14_per_cm2": {"Ce": 1.81, "Sn": 5.44}, "method": "Learned potentials made this structure. NEP89 quenched the two films, and PET-MAD relaxed them, and then, with every mass set to 25 u, melted the middle of the stack at 5000 K, held it at 3200 K for 4.5 ps, cooled it to 1400 K in 9 ps and then to 100 K, and relaxed it. r²SCAN at 500 eV (PAW, Γ point, dipole correction) then relaxed it for up to 12 steps, towards 0.12 eV/Å. Atoms tagged 0 stayed where the potentials put them, and those tagged 2 moved as one body. The undoped stacks' and crystalline oxides' values were calculated beforehand in the DFT code, with the same PAW files. A threshold shift is the vacuum step of a blank, which is the same stack with a layer of HfO₂, less this stack's.", "check_against_measurements": "This method missed its check: for six elements, differences between mean shifts were 0.32 V off, where 0.25 was allowed and predicting no change gives 0.44. That supports a large change's direction, and not its size. The other quantities are unchecked. No measured shift was compared for Ce. No measured shift was compared for Sn.", "limits": "There is no silicon channel, gate metal or fixed charge, and the layer was put at the interface by hand. The potentials have no explicit long-range electrostatics. PET-MAD's energies favour large dipoles more than r²SCAN's do, so it probably exaggerates differences between layers. The slab's free faces can set its gap. The melt's height is fixed by an assumed volume for each oxide, which the added thickness mostly repeats.", "note": "This is one small glass. Its step scatters from glass to glass by 0.6 to 1.2 V, depending on the layer, so only the mean of many is a prediction. A state's shares are as the DFT code divides it among the atoms, and another division would give other shares.", "zero_of_the_shifts": "The blank only adds HfO₂ to HfO₂, which should shift nothing, yet its vacuum step lies 0.26 ± 0.05 V from that of the stack with no layer, for an unknown cause. So the zero of these shifts is unsure by about that much, and those from the blank were mostly more negative than the measured ones. This layer's mean shift is negative from the blank and positive from the stack with no layer, so the calculation doesn't show which way it moves a threshold.", "threshold_shift_of_all_cells_V": {"mean": -0.17, "standard_error": 0.061, "cells": 120, "mean_from_the_stack_with_no_layer": 0.108}, "left_out_of_the_mean_because": "the gap was under 0.2 eV", "r2SCAN": {"vacuum_step_hafnia_less_silica_eV": -0.172, "slab_gap_eV": 0.17, "highest_filled_state_shares": {"O": 0.95, "Si": 0.0, "Hf": 0.05, "Sn": 0.0, "Ce": 0.0}, "lowest_empty_state_shares": {"O": 0.02, "Si": 0.0, "Hf": 0.0, "Sn": 0.0, "Ce": 0.98}, "threshold_shift_V": -0.794, "largest_force_left_eV_per_angstrom": 0.4, "dopants": {"Ce": {"effective_coordination_number": 3.38, "oxygen_bond_angstrom": 2.138, "share_of_its_oxygens_on_Si": 0.5, "share_of_its_oxygens_on_Hf": 0.38}, "Sn": {"effective_coordination_number": 4.9, "oxygen_bond_angstrom": 2.02, "share_of_its_oxygens_on_Si": 0.43, "share_of_its_oxygens_on_Hf": 0.61}}, "Si_O_Si_bridges": 39, "oxygens_on_one_Si": 18, "O_O_bonds": 0}, "structure_from_the_learned_potentials": {"cell_angstrom": [10.5, 10.5, 29.0], "elements": "O Si Si Si O O O Si O O O O O O O Si O O Si Si O O Si O O Si O O Si O Si O Si O Si O O O Si O O O O O Si Si O O O Si O O O O Si O O Si O O O O O Si O Si O Si Si Si O O O O Hf O O O Hf Hf O Hf O Hf Hf O O Hf O O O O Hf O O O O Hf Hf O O O Hf O O Hf O O O O Hf O Hf Hf O O Hf Hf Hf O O O O O O O O O Hf O O Hf Hf Hf Hf O O O O Hf O O O O O O Sn O O O O O Sn O O O O Ce Sn O O Sn O O Sn Ce Sn O", "tags": "000101011001010100111011011100010111100000010000100101010111101011000101121212111112222212121112122222221121222112121211212212111121221211222111111111111111111111111111", "positions_angstrom": [[7.743, 0.365, 5.385], [9.655, 6.299, 8.004], [7.18, 1.645, 6.26], [7.913, 6.233, 10.499], [1.966, 5.513, 5.588], [2.839, 4.098, 9.493], [10.245, 7.582, 7.219], [2.995, 9.247, 10.001], [2.892, 4.386, 11.963], [6.762, 8.245, 5.191], [7.498, 1.3, 7.838], [9.278, 1.566, 9.82], [8.402, 5.485, 7.354], [4.508, 8.627, 9.936], [0.429, 5.288, 7.926], [8.191, 0.831, 10.768], [3.124, 0.401, 6.612], [3.268, 7.054, 7.35], [10.006, 9.532, 12.681], [1.033, 7.253, 11.564], [6.796, 7.423, 10.497], [9.973, 4.476, 5.634], [5.186, 7.319, 10.565], [6.643, 9.773, 16.084], [5.882, 6.712, 7.178], [8.407, 4.964, 13.116], [6.192, 0.792, 13.946], [7.402, 10.184, 9.915], [1.796, 0.036, 7.482], [5.55, 1.588, 6.061], [4.544, 6.226, 7.936], [1.629, 6.988, 13.081], [3.195, 3.532, 8.028], [9.111, 6.645, 9.477], [1.799, 4.354, 10.704], [4.743, 6.836, 12.049], [0.867, 0.717, 15.975], [1.057, 1.199, 8.376], [6.973, 10.341, 8.387], [4.412, 6.795, 5.052], [4.245, 4.676, 7.554], [9.366, 8.758, 5.2], [4.045, 2.17, 8.137], [9.515, 3.814, 12.735], [7.913, 9.271, 5.78], [8.308, 4.665, 5.956], [7.144, 5.593, 5.153], [2.264, 9.379, 8.527], [0.977, 5.77, 10.844], [2.872, 6.86, 5.772], [5.365, 10.351, 8.029], [4.703, 6.151, 9.538], [7.734, 9.245, 7.429], [10.223, 8.202, 11.754], [6.051, 6.814, 5.566], [0.81, 3.092, 10.432], [7.751, 3.126, 5.93], [4.795, 1.484, 14.41], [8.868, 0.06, 12.056], [1.026, 9.926, 13.244], [5.196, 7.771, 17.766], [1.903, 3.441, 7.016], [7.133, 4.821, 10.184], [0.908, 4.65, 6.493], [2.131, 8.089, 10.746], [10.305, 2.886, 13.796], [0.64, 10.018, 6.511], [0.274, 8.526, 6.02], [4.538, 0.976, 7.179], [0.397, 1.612, 9.83], [1.712, 7.989, 5.382], [3.865, 1.672, 13.088], [6.1, 3.702, 20.337], [2.162, 5.6, 22.127], [4.715, 2.152, 19.873], [10.135, 2.105, 21.92], [0.616, 2.27, 18.054], [2.163, 9.1, 22.13], [10.134, 2.079, 19.862], [4.648, 5.834, 19.622], [5.99, 0.513, 20.215], [9.397, 5.762, 16.421], [0.957, 3.782, 20.253], [3.628, 9.099, 23.527], [6.293, 0.356, 22.426], [7.408, 2.107, 22.128], [4.88, 5.605, 21.943], [6.293, 7.354, 22.426], [3.698, 5.164, 17.728], [4.923, 0.353, 23.9], [8.951, 6.374, 18.608], [7.739, 3.856, 23.944], [1.906, 9.12, 19.697], [9.014, 3.964, 19.92], [8.626, 3.809, 17.074], [7.405, 9.106, 22.131], [0.694, 5.159, 17.992], [3.628, 2.099, 23.528], [8.885, 2.104, 23.508], [10.177, 7.354, 23.875], [7.737, 0.357, 23.943], [10.134, 5.603, 21.92], [3.627, 5.599, 23.525], [4.88, 9.105, 21.944], [0.866, 7.355, 20.25], [7.186, 7.273, 18.191], [2.48, 7.349, 23.944], [3.026, 1.954, 18.792], [2.48, 3.849, 23.943], [4.924, 7.351, 23.901], [1.048, 0.349, 22.408], [0.734, 0.331, 20.231], [10.328, 5.621, 19.762], [1.048, 3.849, 22.406], [3.436, 10.245, 20.118], [2.48, 0.349, 23.948], [2.178, 3.858, 18.49], [8.885, 5.603, 23.508], [6.949, 0.481, 18.04], [3.6, 4.112, 19.973], [10.179, 3.851, 23.876], [8.716, 5.502, 14.564], [10.176, 0.354, 23.876], [4.924, 3.853, 23.902], [6.092, 7.275, 20.261], [4.881, 2.106, 21.945], [5.235, 2.918, 15.069], [8.422, 0.839, 16.579], [5.049, 9.096, 19.718], [3.516, 7.603, 19.755], [2.163, 2.098, 22.13], [7.908, 0.168, 14.721], [1.048, 7.35, 22.406], [8.884, 9.104, 23.508], [2.536, 1.014, 17.082], [7.407, 5.605, 22.129], [3.955, 0.611, 15.554], [6.317, 5.37, 18.357], [7.738, 7.354, 23.942], [6.293, 3.855, 22.426], [10.133, 9.104, 21.92], [2.653, 3.047, 16.511], [4.825, 10.39, 17.932], [8.377, 1.632, 19.037], [9.269, 9.256, 14.131], [4.112, 5.657, 14.776], [7.422, 3.683, 18.763], [2.02, 9.574, 17.716], [8.555, 6.109, 11.973], [0.331, 7.165, 16.039], [9.231, 1.744, 14.362], [7.93, 7.08, 16.426], [3.314, 5.989, 13.084], [7.062, 1.901, 11.217], [0.792, 0.518, 10.927], [5.934, 2.37, 18.136], [3.268, 8.467, 15.286], [5.878, 3.581, 11.315], [2.178, 0.86, 12.342], [7.209, 9.203, 18.833], [1.151, 2.323, 13.166], [4.767, 9.125, 16.354], [3.296, 0.055, 10.903], [0.122, 3.66, 15.221], [9.891, 2.227, 16.449], [1.151, 8.859, 15.481], [4.176, 4.217, 16.071], [6.884, 4.335, 12.921]]}, "structure_after_r2SCAN": {"cell_angstrom": [10.5, 10.5, 29.0], "elements": "O Si Si Si O O O Si O O O O O O O Si O O Si Si O O Si O O Si O O Si O Si O Si O Si O O O Si O O O O O Si Si O O O Si O O O O Si O O Si O O O O O Si O Si O Si Si Si O O O O Hf O O O Hf Hf O Hf O Hf Hf O O Hf O O O O Hf O O O O Hf Hf O O O Hf O O Hf O O O O Hf O Hf Hf O O Hf Hf Hf O O O O O O O O O Hf O O Hf Hf Hf Hf O O O O Hf O O O O O O Sn O O O O O Sn O O O O Ce Sn O O Sn O O Sn Ce Sn O", "tags": "000101011001010100111011011100010111100000010000100101010111101011000101121212111112222212121112122222221121222112121211212212111121221211222111111111111111111111111111", "positions_angstrom": [[7.743, 0.365, 5.385], [9.655, 6.299, 8.004], [7.18, 1.645, 6.26], [7.913, 6.123, 10.502], [1.966, 5.513, 5.588], [2.894, 4.034, 9.523], [10.245, 7.582, 7.219], [3.023, 9.171, 9.976], [2.918, 4.429, 12.02], [6.762, 8.245, 5.191], [7.498, 1.3, 7.838], [9.275, 1.554, 9.887], [8.402, 5.485, 7.354], [4.555, 8.583, 9.951], [0.429, 5.288, 7.926], [8.179, 0.784, 10.801], [3.124, 0.401, 6.612], [3.268, 7.054, 7.35], [9.996, 9.303, 12.527], [1.061, 7.117, 11.472], [6.813, 7.318, 10.62], [9.973, 4.476, 5.634], [5.188, 7.26, 10.617], [6.593, 9.055, 15.782], [5.882, 6.712, 7.178], [8.501, 4.693, 13.01], [6.089, 0.204, 13.721], [7.384, 10.172, 9.91], [1.796, 0.036, 7.482], [5.55, 1.588, 6.061], [4.544, 6.226, 7.936], [1.531, 6.844, 13.032], [3.195, 3.532, 8.028], [9.063, 6.602, 9.46], [1.874, 4.277, 10.761], [4.72, 6.785, 12.088], [0.788, -0.022, 15.818], [1.057, 1.199, 8.376], [6.973, 10.341, 8.387], [4.412, 6.795, 5.052], [4.245, 4.676, 7.554], [9.366, 8.758, 5.2], [4.045, 2.17, 8.137], [9.368, 3.351, 12.643], [7.913, 9.271, 5.78], [8.308, 4.665, 5.956], [7.144, 5.593, 5.153], [2.264, 9.379, 8.527], [0.985, 5.654, 10.749], [2.872, 6.86, 5.772], [5.365, 10.351, 8.029], [4.718, 6.136, 9.534], [7.734, 9.245, 7.429], [10.226, 8.05, 11.519], [6.051, 6.814, 5.566], [0.916, 2.971, 10.498], [7.751, 3.126, 5.93], [4.746, 0.878, 14.336], [8.828, -0.121, 12.027], [0.991, 9.657, 13.145], [5.122, 6.978, 17.466], [1.903, 3.441, 7.016], [7.055, 4.739, 10.214], [0.908, 4.65, 6.493], [2.196, 7.979, 10.719], [10.18, 2.498, 13.757], [0.64, 10.018, 6.511], [0.274, 8.526, 6.02], [4.538, 0.976, 7.179], [0.406, 1.547, 9.858], [1.712, 7.989, 5.382], [3.774, 1.386, 13.144], [6.031, 2.875, 20.168], [2.105, 4.734, 21.946], [4.657, 1.307, 19.712], [10.078, 1.239, 21.74], [0.571, 1.472, 17.878], [2.106, 8.234, 21.949], [10.084, 1.205, 19.695], [4.564, 4.976, 19.507], [5.922, -0.35, 20.013], [9.468, 5.006, 16.357], [0.89, 2.944, 20.072], [3.572, 8.233, 23.346], [6.236, -0.51, 22.244], [7.351, 1.241, 21.947], [4.823, 4.739, 21.762], [6.236, 6.488, 22.245], [3.544, 4.433, 17.597], [4.866, -0.513, 23.719], [8.843, 5.542, 18.497], [7.682, 2.99, 23.763], [1.839, 8.256, 19.47], [8.946, 3.086, 19.722], [8.519, 3.063, 16.917], [7.348, 8.24, 21.95], [0.6, 4.356, 17.823], [3.571, 1.233, 23.346], [8.828, 1.238, 23.327], [10.12, 6.489, 23.694], [7.68, -0.509, 23.762], [10.077, 4.738, 21.739], [3.57, 4.733, 23.344], [4.823, 8.239, 21.763], [0.806, 6.495, 20.055], [7.073, 6.412, 17.995], [2.423, 6.483, 23.763], [2.972, 1.141, 18.614], [2.424, 2.983, 23.762], [4.867, 6.485, 23.72], [0.992, -0.516, 22.227], [0.689, -0.542, 20.012], [10.236, 4.777, 19.622], [0.991, 2.983, 22.225], [3.362, 9.382, 19.876], [2.423, -0.517, 23.767], [2.108, 3.048, 18.335], [8.828, 4.737, 23.327], [6.908, -0.34, 17.867], [3.54, 3.246, 19.806], [10.122, 2.985, 23.695], [9.046, 5.173, 14.391], [10.119, -0.512, 23.695], [4.867, 2.987, 23.721], [6.015, 6.423, 20.059], [4.824, 1.24, 21.764], [5.289, 2.171, 15.181], [8.342, 0.139, 16.383], [4.986, 8.253, 19.517], [3.456, 6.76, 19.537], [2.106, 1.232, 21.949], [7.802, -0.393, 14.515], [0.991, 6.484, 22.225], [8.827, 8.238, 23.327], [2.524, 0.238, 16.92], [7.35, 4.739, 21.948], [3.868, -0.174, 15.31], [6.17, 4.517, 18.16], [7.681, 6.488, 23.761], [6.236, 2.989, 22.245], [10.076, 8.238, 21.74], [2.614, 2.28, 16.337], [4.754, 9.592, 17.686], [8.368, 0.712, 18.866], [9.265, 8.805, 13.927], [4.239, 4.855, 14.54], [7.335, 2.884, 18.591], [1.998, 8.756, 17.421], [8.686, 5.846, 11.889], [0.276, 6.634, 16.077], [9.179, 1.269, 14.288], [7.857, 6.193, 16.275], [3.348, 6.058, 13.307], [7.039, 1.845, 11.275], [0.737, 0.363, 10.883], [5.903, 1.52, 18.014], [3.374, 7.59, 14.811], [5.803, 3.52, 11.388], [2.114, 0.639, 12.329], [7.113, 8.353, 18.595], [1.091, 2.067, 13.172], [4.738, 8.346, 16.083], [3.274, -0.003, 10.855], [-0.024, 3.177, 15.238], [9.811, 1.535, 16.321], [0.991, 8.266, 15.283], [4.108, 3.54, 15.939], [6.893, 4.265, 12.911]]}, "run_times": ["melt and quench of 2 cells with the learned potential PET-MAD, 64 runs (168 atoms): 2,030 to 7,468 s each on 4 vCPUs (AMD EPYC, Intel Xeon).", "r²SCAN relaxation, 128 runs (168 atoms): 374 to 7,427 s each on 16 vCPUs (AMD EPYC, Intel Xeon).", "HSE06 single point, 3 runs (168 atoms): 549 to 1,929 s each on 16 vCPUs (AMD EPYC, Intel Xeon)."]}